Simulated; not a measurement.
{"material": "amorphous B₀.₉Y₀.₁O₁.₅ on GaN", "family": "amorphous insulators on GaN and silicon carbide", "design": {"channel": "GaN", "host": "B", "guest": "Y", "share": 0.1, "nitrogen": 0}, "what": "one periodic stack of amorphous B₀.₉Y₀.₁O₁.₅ and GaN(0001), with two interfaces", "formula": "Ga120Y5B47H18N120O87", "method": "Quenched from the melt with the learned potential PET-MAD, and partly relaxed in r²SCAN with the channel's inner planes held. The barriers use this stack's line-up, HSE06 edges for the channel, and dielectric-dependent PBE0 edges for the vibrating glass. The channel is two mirrored halves, whose backs are capped with hydrogen and face each other across a gap.", "check_against_measurements": {"summary": "Barriers for holes were compared with 18 photoemission values from three groups, mostly of simple oxides on GaN. A change of insulator within one group's values was 0.63 eV off, against 1.03 eV for predicting no change, but among the metal oxides alone it was hardly better than predicting no change. Barriers for electrons failed the same check (1.6 eV off, no better than no change), and oxynitrides, the interface's own dipole and the other properties are unchecked.", "properties": {"barrier for holes": {"bar": "missed, with an error in a change of 0.63 eV, where 0.5 was allowed and predicting no change gives 1.03", "least_change_taken_as_resolved": "0.65 eV"}}, "failed": {"barrier for electrons": "an error in a change of 1.63 eV, against a bar of 0.50 and 1.60 for predicting no change"}}, "known_limit": "Against 12 measured cases on GaN and SiC, ten of this method's conduction edges were within about 0.8 eV, as often high as low. MgO's was about 3 eV too low, and that of an oxide of Al and Ti 1.5 eV too high. So a change in the barrier for electrons between insulators was no better than predicting none.", "caveats": ["By our own rule, a cell is partly crystallised if its cations' strongest Bragg peak is over half a perfect crystal's. Glassy ones have 0.15 to 0.4 of it, and some lie between.", "The hybrid's gaps of these glasses can miss those of real films by about 2 eV either way. Silica's is 9.9 eV against a measured 8.9 (Afanas'ev and Stesmans, 2000), and MgO's barriers on GaN are 2.3 eV for holes and 0.1 for electrons, against a measured 1.2 and 2.8 (Supardan and colleagues, 2019)."], "quench_ps": 13.8, "partly_crystallised": false, "strongest_bragg_peak_of_the_cations": 0.156, "barriers_ev": {"electrons": 2.764, "holes": 3.293}, "r2scan_gap_at_one_k_point_ev": 1.631, "largest_force_left_ev_angstrom": 0.076, "structure_from_learned_potential": {"lattice_angstrom": [[9.567, 5.524, 0.0], [-9.567, 5.524, 0.0], [0.0, 0.0, 48.067]], "sites_fractional": [["Ga", 0.0018, 0.4942, 0.586], ["Ga", 0.1728, 0.8305, 0.5844], ["Ga", 0.9956, 0.9967, 0.5835], ["Ga", 0.168, 0.3298, 0.5845], ["Ga", 0.3359, 0.6679, 0.584], ["Ga", 0.3302, 0.1686, 0.5848], ["Ga", 0.5003, 0.499, 0.5812], ["Ga", 0.6676, 0.8407, 0.5826], ["Ga", 0.5047, 0.0051, 0.5844], ["Ga", 0.6632, 0.3421, 0.5867], ["Ga", 0.8375, 0.6714, 0.5789], ["Ga", 0.8334, 0.1674, 0.5826], ["N", 0.1665, 0.6609, 0.5708], ["N", 0.3349, 0.0024, 0.5717], ["N", 0.1617, 0.161, 0.5699], ["N", 0.3331, 0.5016, 0.5705], ["N", 0.4966, 0.8337, 0.5694], ["N", 0.4973, 0.3305, 0.5693], ["N", 0.6709, 0.6728, 0.57], ["N", 0.8339, 0.0017, 0.5687], ["N", 0.6682, 0.1766, 0.5713], ["N", 0.8377, 0.5022, 0.5716], ["N", 0.008, 0.8338, 0.57], ["N", 0.0037, 0.333, 0.5703], ["Ga", 0.1664, 0.6653, 0.5304], ["Ga", 0.3339, 0.0009, 0.5307], ["Ga", 0.1662, 0.166, 0.5299], ["Ga", 0.3324, 0.5003, 0.53], ["Ga", 0.4988, 0.8332, 0.5296], ["Ga", 0.4998, 0.3318, 0.5297], ["Ga", 0.6667, 0.6679, 0.5291], ["Ga", 0.8337, 0.0005, 0.5292], ["Ga", 0.6666, 0.1683, 0.5306], ["Ga", 0.8339, 0.4983, 0.5302], ["Ga", 0.0025, 0.8346, 0.5294], ["Ga", 0.001, 0.3335, 0.5302], ["N", 0.0, 0.5, 0.5164], ["N", 0.1667, 0.8333, 0.5164], ["N", 0.0, 0.0, 0.5164], ["N", 0.1667, 0.3333, 0.5164], ["N", 0.3333, 0.6667, 0.5164], ["N", 0.3333, 0.1667, 0.5164], ["N", 0.5, 0.5, 0.5164], ["N", 0.6667, 0.8333, 0.5164], ["N", 0.5, 0.0, 0.5164], ["N", 0.6667, 0.3333, 0.5164], ["N", 0.8333, 0.6667, 0.5164], ["N", 0.8333, 0.1667, 0.5164], ["Ga", 0.0, 0.5, 0.4757], ["Ga", 0.1667, 0.8333, 0.4757], ["Ga", 0.0, 0.0, 0.4757], ["Ga", 0.1667, 0.3333, 0.4757], ["Ga", 0.3333, 0.6667, 0.4757], ["Ga", 0.3333, 0.1667, 0.4757], ["Ga", 0.5, 0.5, 0.4757], ["Ga", 0.6667, 0.8333, 0.4757], ["Ga", 0.5, 0.0, 0.4757], ["Ga", 0.6667, 0.3333, 0.4757], ["Ga", 0.8333, 0.6667, 0.4757], ["Ga", 0.8333, 0.1667, 0.4757], ["N", 0.1667, 0.6667, 0.4623], ["N", 0.3333, 1.0, 0.4623], ["N", 0.1667, 0.1667, 0.4623], ["N", 0.3333, 0.5, 0.4623], ["N", 0.5, 0.8333, 0.4623], ["N", 0.5, 0.3333, 0.4623], ["N", 0.6667, 0.6667, 0.4623], ["N", 0.8333, 1.0, 0.4623], ["N", 0.6667, 0.1667, 0.4623], ["N", 0.8333, 0.5, 0.4623], ["N", 0.0, 0.8333, 0.4623], ["N", 1.0, 0.3333, 0.4623], ["Ga", 0.1667, 0.6667, 0.4216], ["Ga", 0.3333, 1.0, 0.4216], ["Ga", 0.1667, 0.1667, 0.4216], ["Ga", 0.3333, 0.5, 0.4216], ["Ga", 0.5, 0.8333, 0.4216], ["Ga", 0.5, 0.3333, 0.4216], ["Ga", 0.6667, 0.6667, 0.4216], ["Ga", 0.8333, 1.0, 0.4216], ["Ga", 0.6667, 0.1667, 0.4216], ["Ga", 0.8333, 0.5, 0.4216], ["Ga", 0.0, 0.8333, 0.4216], ["Ga", 1.0, 0.3333, 0.4216], ["N", 0.0, 0.5, 0.4083], ["N", 0.1667, 0.8333, 0.4083], ["N", 0.0, 0.0, 0.4083], ["N", 0.1667, 0.3333, 0.4083], ["N", 0.3333, 0.6667, 0.4083], ["N", 0.3333, 0.1667, 0.4083], ["N", 0.5, 0.5, 0.4083], ["N", 0.6667, 0.8333, 0.4083], ["N", 0.5, 0.0, 0.4083], ["N", 0.6667, 0.3333, 0.4083], ["N", 0.8333, 0.6667, 0.4083], ["N", 0.8333, 0.1667, 0.4083], ["Ga", 0.0, 0.5, 0.3676], ["Ga", 0.1667, 0.8333, 0.3676], ["Ga", 0.0, 0.0, 0.3676], ["Ga", 0.1667, 0.3333, 0.3676], ["Ga", 0.3333, 0.6667, 0.3676], ["Ga", 0.3333, 0.1667, 0.3676], ["Ga", 0.5, 0.5, 0.3676], ["Ga", 0.6667, 0.8333, 0.3676], ["Ga", 0.5, 0.0, 0.3676], ["Ga", 0.6667, 0.3333, 0.3676], ["Ga", 0.8333, 0.6667, 0.3676], ["Ga", 0.8333, 0.1667, 0.3676], ["N", 0.1667, 0.6667, 0.3543], ["N", 0.3333, 1.0, 0.3543], ["N", 0.1667, 0.1667, 0.3543], ["N", 0.3333, 0.5, 0.3543], ["N", 0.5, 0.8333, 0.3543], ["N", 0.5, 0.3333, 0.3543], ["N", 0.6667, 0.6667, 0.3543], ["N", 0.8333, 1.0, 0.3543], ["N", 0.6667, 0.1667, 0.3543], ["N", 0.8333, 0.5, 0.3543], ["N", 0.0, 0.8333, 0.3543], ["N", 1.0, 0.3333, 0.3543], ["H", 0.3333, 1.0, 0.3331], ["H", 0.1667, 0.1667, 0.3331], ["H", 0.3333, 0.5, 0.3331], ["H", 0.5, 0.8333, 0.3331], ["H", 0.6667, 0.6667, 0.3331], ["H", 0.6667, 0.1667, 0.3331], ["H", 0.8333, 0.5, 0.3331], ["H", 0.0, 0.8333, 0.3331], ["H", 1.0, 0.3333, 0.3331], ["Ga", 0.9995, 0.4983, 0.0068], ["Ga", 0.1572, 0.8259, 0.9982], ["Ga", 0.003, 0.0012, 0.9988], ["Ga", 0.1624, 0.3315, 0.0012], ["Ga", 0.3393, 0.6641, 0.0012], ["Ga", 0.3319, 0.1647, 0.0015], ["Ga", 0.5008, 0.4983, 0.0011], ["Ga", 0.6694, 0.8368, 0.0005], ["Ga", 0.4939, 0.9918, 0.9994], ["Ga", 0.6652, 0.332, 0.9984], ["Ga", 0.8328, 0.6692, 0.0023], ["Ga", 0.8354, 0.1691, 0.9991], ["N", 0.1715, 0.6651, 0.0125], ["N", 0.3266, 0.9919, 0.0124], ["N", 0.166, 0.167, 0.0137], ["N", 0.3327, 0.4964, 0.0135], ["N", 0.4999, 0.8298, 0.0152], ["N", 0.5005, 0.3329, 0.0139], ["N", 0.6653, 0.6676, 0.0137], ["N", 0.8368, 0.0026, 0.0126], ["N", 0.6627, 0.1622, 0.0115], ["N", 0.8337, 0.5005, 0.0142], ["N", 0.9998, 0.8356, 0.0142], ["N", 0.9981, 0.3329, 0.0158], ["Ga", 0.169, 0.6685, 0.0543], ["Ga", 0.3325, 0.9984, 0.0534], ["Ga", 0.1663, 0.1661, 0.054], ["Ga", 0.3333, 0.4995, 0.0542], ["Ga", 0.5005, 0.8334, 0.0547], ["Ga", 0.5004, 0.3333, 0.054], ["Ga", 0.6662, 0.6673, 0.0542], ["Ga", 0.8344, 0.0005, 0.0534], ["Ga", 0.6661, 0.1659, 0.0529], ["Ga", 0.8317, 0.4996, 0.0548], ["Ga", 0.0008, 0.8347, 0.0541], ["Ga", 0.9996, 0.3318, 0.0555], ["N", 0.0, 0.5, 0.0673], ["N", 0.1667, 0.8333, 0.0673], ["N", 0.0, 0.0, 0.0673], ["N", 0.1667, 0.3333, 0.0673], ["N", 0.3333, 0.6667, 0.0673], ["N", 0.3333, 0.1667, 0.0673], ["N", 0.5, 0.5, 0.0673], ["N", 0.6667, 0.8333, 0.0673], ["N", 0.5, 0.0, 0.0673], ["N", 0.6667, 0.3333, 0.0673], ["N", 0.8333, 0.6667, 0.0673], ["N", 0.8333, 0.1667, 0.0673], ["Ga", 0.0, 0.5, 0.1081], ["Ga", 0.1667, 0.8333, 0.1081], ["Ga", 0.0, 0.0, 0.1081], ["Ga", 0.1667, 0.3333, 0.1081], ["Ga", 0.3333, 0.6667, 0.1081], ["Ga", 0.3333, 0.1667, 0.1081], ["Ga", 0.5, 0.5, 0.1081], ["Ga", 0.6667, 0.8333, 0.1081], ["Ga", 0.5, 0.0, 0.1081], ["Ga", 0.6667, 0.3333, 0.1081], ["Ga", 0.8333, 0.6667, 0.1081], ["Ga", 0.8333, 0.1667, 0.1081], ["N", 0.1667, 0.6667, 0.1214], ["N", 0.3333, 1.0, 0.1214], ["N", 0.1667, 0.1667, 0.1214], ["N", 0.3333, 0.5, 0.1214], ["N", 0.5, 0.8333, 0.1214], ["N", 0.5, 0.3333, 0.1214], ["N", 0.6667, 0.6667, 0.1214], ["N", 0.8333, 1.0, 0.1214], ["N", 0.6667, 0.1667, 0.1214], ["N", 0.8333, 0.5, 0.1214], ["N", 0.0, 0.8333, 0.1214], ["N", 1.0, 0.3333, 0.1214], ["Ga", 0.1667, 0.6667, 0.1621], ["Ga", 0.3333, 1.0, 0.1621], ["Ga", 0.1667, 0.1667, 0.1621], ["Ga", 0.3333, 0.5, 0.1621], ["Ga", 0.5, 0.8333, 0.1621], ["Ga", 0.5, 0.3333, 0.1621], ["Ga", 0.6667, 0.6667, 0.1621], ["Ga", 0.8333, 1.0, 0.1621], ["Ga", 0.6667, 0.1667, 0.1621], ["Ga", 0.8333, 0.5, 0.1621], ["Ga", 0.0, 0.8333, 0.1621], ["Ga", 1.0, 0.3333, 0.1621], ["N", 0.0, 0.5, 0.1754], ["N", 0.1667, 0.8333, 0.1754], ["N", 0.0, 0.0, 0.1754], ["N", 0.1667, 0.3333, 0.1754], ["N", 0.3333, 0.6667, 0.1754], ["N", 0.3333, 0.1667, 0.1754], ["N", 0.5, 0.5, 0.1754], ["N", 0.6667, 0.8333, 0.1754], ["N", 0.5, 0.0, 0.1754], ["N", 0.6667, 0.3333, 0.1754], ["N", 0.8333, 0.6667, 0.1754], ["N", 0.8333, 0.1667, 0.1754], ["Ga", 0.0, 0.5, 0.2161], ["Ga", 0.1667, 0.8333, 0.2161], ["Ga", 0.0, 0.0, 0.2161], ["Ga", 0.1667, 0.3333, 0.2161], ["Ga", 0.3333, 0.6667, 0.2161], ["Ga", 0.3333, 0.1667, 0.2161], ["Ga", 0.5, 0.5, 0.2161], ["Ga", 0.6667, 0.8333, 0.2161], ["Ga", 0.5, 0.0, 0.2161], ["Ga", 0.6667, 0.3333, 0.2161], ["Ga", 0.8333, 0.6667, 0.2161], ["Ga", 0.8333, 0.1667, 0.2161], ["N", 0.1667, 0.6667, 0.2294], ["N", 0.3333, 1.0, 0.2294], ["N", 0.1667, 0.1667, 0.2294], ["N", 0.3333, 0.5, 0.2294], ["N", 0.5, 0.8333, 0.2294], ["N", 0.5, 0.3333, 0.2294], ["N", 0.6667, 0.6667, 0.2294], ["N", 0.8333, 1.0, 0.2294], ["N", 0.6667, 0.1667, 0.2294], ["N", 0.8333, 0.5, 0.2294], ["N", 0.0, 0.8333, 0.2294], ["N", 1.0, 0.3333, 0.2294], ["H", 0.3333, 1.0, 0.2507], ["H", 0.1667, 0.1667, 0.2507], ["H", 0.3333, 0.5, 0.2507], ["H", 0.5, 0.8333, 0.2507], ["H", 0.6667, 0.6667, 0.2507], ["H", 0.6667, 0.1667, 0.2507], ["H", 0.8333, 0.5, 0.2507], ["H", 0.0, 0.8333, 0.2507], ["H", 1.0, 0.3333, 0.2507], ["O", 0.7359, 0.4678, 0.8357], ["O", 0.1136, 0.654, 0.7086], ["O", 0.8851, 0.855, 0.7617], ["O", 0.2138, 0.1515, 0.8183], ["B", 0.0718, 0.824, 0.7932], ["O", 0.0866, 0.849, 0.7166], ["B", 0.906, 0.1693, 0.6419], ["O", 0.506, 0.521, 0.9623], ["O", 0.648, 0.335, 0.8969], ["O", 0.3914, 0.7147, 0.7366], ["O", 0.0667, 0.5576, 0.779], ["O", 0.7071, 0.7409, 0.8153], ["B", 0.6075, 0.7959, 0.814], ["B", 0.4725, 0.1749, 0.7541], ["O", 0.9632, 0.0119, 0.9142], ["B", 0.236, 0.7332, 0.6362], ["O", 0.3439, 0.47, 0.761], ["B", 0.6912, 0.3431, 0.7792], ["O", 0.4493, 0.9084, 0.9644], ["O", 0.3289, 0.6839, 0.6261], ["O", 0.8351, 0.6754, 0.9642], ["O", 0.681, 0.3717, 0.9625], ["O", 0.0216, 0.0015, 0.9614], ["Y", 0.5077, 0.6101, 0.7311], ["B", 0.3175, 0.9273, 0.7771], ["O", 0.5187, 0.9937, 0.6218], ["O", 0.4399, 0.2742, 0.9217], ["B", 0.5065, 0.8274, 0.9602], ["O", 0.3665, 0.8488, 0.7884], ["O", 0.7365, 0.1213, 0.7529], ["B", 0.6709, 0.333, 0.8315], ["B", 0.1363, 0.6715, 0.8671], ["O", 0.6832, 0.6317, 0.7674], ["O", 0.8833, 0.2204, 0.9634], ["B", 0.8418, 0.9456, 0.7547], ["B", 0.1208, 0.3229, 0.9052], ["O", 0.2856, 0.2862, 0.6626], ["O", 0.5989, 0.2943, 0.7575], ["O", 0.8709, 0.2206, 0.7933], ["O", 0.4792, 0.5979, 0.919], ["O", 0.8605, 0.6701, 0.7335], ["O", 0.2556, 0.6622, 0.869], ["O", 0.184, 0.322, 0.794], ["O", 0.2477, 0.4396, 0.9081], ["O", 0.8548, 0.0482, 0.8757], ["B", 0.5917, 0.4638, 0.6328], ["B", 0.4337, 0.7034, 0.6491], ["O", 0.8175, 0.4574, 0.7764], ["O", 0.4369, 0.5945, 0.6593], ["B", 0.9009, 0.1852, 0.8191], ["O", 0.6373, 0.6784, 0.6925], ["O", 0.7913, 0.8065, 0.6554], ["O", 0.5436, 0.7203, 0.7881], ["O", 0.5974, 0.4949, 0.6608], ["B", 0.6622, 0.9934, 0.7398], ["Y", 0.883, 0.6816, 0.8407], ["B", 0.3248, 0.1814, 0.9386], ["O", 0.6403, 0.8585, 0.9633], ["O", 0.5111, 0.8394, 0.6573], ["O", 0.0701, 0.8996, 0.8159], ["O", 0.0894, 0.2206, 0.8859], ["B", 0.7977, 0.1265, 0.867], ["B", 0.5272, 0.5555, 0.6735], ["O", 0.2466, 0.2396, 0.7106], ["O", 0.1837, 0.7974, 0.6214], ["B", 0.0615, 0.043, 0.9351], ["B", 0.9915, 0.4189, 0.6489], ["B", 0.5657, 0.9108, 0.6317], ["B", 0.5117, 0.2341, 0.9045], ["B", 0.8772, 0.9298, 0.6409], ["O", 0.6459, 0.8654, 0.6189], ["O", 0.9548, 0.6903, 0.7908], ["O", 0.809, 0.1697, 0.8393], ["B", 0.326, 0.6105, 0.8543], ["O", 0.2166, 0.7151, 0.6645], ["O", 0.6437, 0.2718, 0.8044], ["O", 0.3531, 0.1669, 0.9646], ["O", 0.4046, 0.6741, 0.96], ["O", 0.5127, 0.5027, 0.6179], ["B", 0.4096, 0.84, 0.7289], ["O", 0.0923, 0.687, 0.8935], ["O", 0.1775, 0.8825, 0.7744], ["O", 0.258, 0.222, 0.7596], ["O", 0.0641, 0.6624, 0.8441], ["O", 0.4076, 0.5758, 0.8715], ["O", 0.0135, 0.2992, 0.9228], ["B", 0.2037, 0.0241, 0.822], ["B", 0.9552, 0.6872, 0.9526], ["B", 0.6479, 0.6866, 0.7897], ["O", 0.8811, 0.8387, 0.7005], ["O", 0.1983, 0.1179, 0.9261], ["O", 0.0072, 0.1607, 0.8241], ["B", 0.1088, 0.6201, 0.6807], ["O", 0.3957, 0.1671, 0.7313], ["O", 0.1886, 0.315, 0.6215], ["B", 0.3747, 0.5374, 0.8984], ["O", 0.6068, 0.2231, 0.85], ["O", 0.3258, 0.5976, 0.8268], ["O", 0.9672, 0.2903, 0.657], ["O", 0.3175, 0.1888, 0.622], ["B", 0.0112, 0.2882, 0.9513], ["O", 0.5407, 0.9601, 0.7279], ["O", 0.4254, 0.0684, 0.7736], ["O", 0.9202, 0.6122, 0.9277], ["O", 0.9324, 0.9126, 0.6172], ["O", 0.3115, 0.0104, 0.8291], ["O", 0.0121, 0.478, 0.6235], ["O", 0.003, 0.4985, 0.6724], ["B", 0.1689, 0.7884, 0.7168], ["B", 0.9697, 0.0927, 0.8923], ["B", 0.7679, 0.7745, 0.6821], ["O", 0.712, 0.8988, 0.7421], ["B", 0.459, 0.593, 0.9473], ["O", 0.3035, 0.869, 0.7258], ["B", 0.8481, 0.1477, 0.7696], ["O", 0.869, 0.6747, 0.8849], ["O", 0.4871, 0.1148, 0.8923], ["O", 0.4315, 0.4567, 0.6968], ["B", 0.6274, 0.2056, 0.8795], ["B", 0.2656, 0.2652, 0.6339], ["O", 0.9095, 0.055, 0.6527], ["O", 0.6659, 0.4051, 0.6222], ["Y", 0.2799, 0.6149, 0.7852], ["O", 0.0834, 0.7464, 0.9639], ["B", 0.9517, 0.5629, 0.7815], ["B", 0.8167, 0.7142, 0.755], ["Y", 0.5089, 0.0355, 0.8192], ["B", 0.2639, 0.3379, 0.7706], ["B", 0.1334, 0.208, 0.8115], ["B", 0.946, 0.7855, 0.7156], ["O", 0.7235, 0.1595, 0.8844], ["O", 0.1389, 0.3452, 0.9645], ["O", 0.5981, 0.8932, 0.8264], ["O", 0.8301, 0.16, 0.6194], ["B", 0.9635, 0.6628, 0.9004], ["Y", 0.673, 0.491, 0.9321], ["B", 0.2989, 0.209, 0.7329], ["B", 0.3204, 0.3249, 0.6884], ["O", 0.9203, 0.0788, 0.7642]]}, "structure_after_r2scan": {"lattice_angstrom": [[9.567, 5.524, 0.0], [-9.567, 5.524, 0.0], [0.0, 0.0, 48.067]], "sites_fractional": [["Ga", 0.0008, 0.4936, 0.5857], ["Ga", 0.1726, 0.8296, 0.5842], ["Ga", 0.9948, 0.9961, 0.5832], ["Ga", 0.1672, 0.3287, 0.5843], ["Ga", 0.335, 0.6666, 0.5834], ["Ga", 0.3296, 0.1679, 0.5846], ["Ga", 0.5004, 0.4978, 0.581], ["Ga", 0.6664, 0.8399, 0.5821], ["Ga", 0.5038, 0.0041, 0.5841], ["Ga", 0.663, 0.3397, 0.5862], ["Ga", 0.8365, 0.6699, 0.5788], ["Ga", 0.8332, 0.1669, 0.5822], ["N", 0.1657, 0.6599, 0.5706], ["N", 0.3344, 0.0018, 0.5717], ["N", 0.1613, 0.1607, 0.5699], ["N", 0.3328, 0.5002, 0.5706], ["N", 0.4953, 0.8329, 0.5692], ["N", 0.4971, 0.3294, 0.5692], ["N", 0.6702, 0.6719, 0.57], ["N", 0.8332, 0.0009, 0.5686], ["N", 0.6677, 0.1747, 0.5711], ["N", 0.8367, 0.501, 0.5715], ["N", 0.0072, 0.833, 0.5703], ["N", 0.0035, 0.3328, 0.5703], ["Ga", 0.1663, 0.6652, 0.5302], ["Ga", 0.3339, 0.001, 0.5307], ["Ga", 0.1662, 0.1661, 0.5299], ["Ga", 0.3323, 0.5, 0.5299], ["Ga", 0.4986, 0.8333, 0.5294], ["Ga", 0.4996, 0.3315, 0.5296], ["Ga", 0.6666, 0.6678, 0.5291], ["Ga", 0.8338, 0.0006, 0.5291], ["Ga", 0.6664, 0.1681, 0.5305], ["Ga", 0.8338, 0.4982, 0.5301], ["Ga", 0.0026, 0.8347, 0.5294], ["Ga", 0.0011, 0.3335, 0.5301], ["N", 0.0, 0.5, 0.5164], ["N", 0.1667, 0.8333, 0.5164], ["N", 0.0, 0.0, 0.5164], ["N", 0.1667, 0.3333, 0.5164], ["N", 0.3333, 0.6667, 0.5164], ["N", 0.3333, 0.1667, 0.5164], ["N", 0.5, 0.5, 0.5164], ["N", 0.6667, 0.8333, 0.5164], ["N", 0.5, 0.0, 0.5164], ["N", 0.6667, 0.3333, 0.5164], ["N", 0.8333, 0.6667, 0.5164], ["N", 0.8333, 0.1667, 0.5164], ["Ga", 0.0, 0.5, 0.4757], ["Ga", 0.1667, 0.8333, 0.4757], ["Ga", 0.0, 0.0, 0.4757], ["Ga", 0.1667, 0.3333, 0.4757], ["Ga", 0.3333, 0.6667, 0.4757], ["Ga", 0.3333, 0.1667, 0.4757], ["Ga", 0.5, 0.5, 0.4757], ["Ga", 0.6667, 0.8333, 0.4757], ["Ga", 0.5, 0.0, 0.4757], ["Ga", 0.6667, 0.3333, 0.4757], ["Ga", 0.8333, 0.6667, 0.4757], ["Ga", 0.8333, 0.1667, 0.4757], ["N", 0.1667, 0.6667, 0.4623], ["N", 0.3333, 1.0, 0.4623], ["N", 0.1667, 0.1667, 0.4623], ["N", 0.3333, 0.5, 0.4623], ["N", 0.5, 0.8333, 0.4623], ["N", 0.5, 0.3333, 0.4623], ["N", 0.6667, 0.6667, 0.4623], ["N", 0.8333, 1.0, 0.4623], ["N", 0.6667, 0.1667, 0.4623], ["N", 0.8333, 0.5, 0.4623], ["N", 0.0, 0.8333, 0.4623], ["N", 1.0, 0.3333, 0.4623], ["Ga", 0.1667, 0.6667, 0.4216], ["Ga", 0.3333, 1.0, 0.4216], ["Ga", 0.1667, 0.1667, 0.4216], ["Ga", 0.3333, 0.5, 0.4216], ["Ga", 0.5, 0.8333, 0.4216], ["Ga", 0.5, 0.3333, 0.4216], ["Ga", 0.6667, 0.6667, 0.4216], ["Ga", 0.8333, 1.0, 0.4216], ["Ga", 0.6667, 0.1667, 0.4216], ["Ga", 0.8333, 0.5, 0.4216], ["Ga", 0.0, 0.8333, 0.4216], ["Ga", 1.0, 0.3333, 0.4216], ["N", 0.0, 0.5, 0.4083], ["N", 0.1667, 0.8333, 0.4083], ["N", 0.0, 0.0, 0.4083], ["N", 0.1667, 0.3333, 0.4083], ["N", 0.3333, 0.6667, 0.4083], ["N", 0.3333, 0.1667, 0.4083], ["N", 0.5, 0.5, 0.4083], ["N", 0.6667, 0.8333, 0.4083], ["N", 0.5, 0.0, 0.4083], ["N", 0.6667, 0.3333, 0.4083], ["N", 0.8333, 0.6667, 0.4083], ["N", 0.8333, 0.1667, 0.4083], ["Ga", 0.0, 0.5, 0.3676], ["Ga", 0.1667, 0.8333, 0.3676], ["Ga", 0.0, 0.0, 0.3676], ["Ga", 0.1667, 0.3333, 0.3676], ["Ga", 0.3333, 0.6667, 0.3676], ["Ga", 0.3333, 0.1667, 0.3676], ["Ga", 0.5, 0.5, 0.3676], ["Ga", 0.6667, 0.8333, 0.3676], ["Ga", 0.5, 0.0, 0.3676], ["Ga", 0.6667, 0.3333, 0.3676], ["Ga", 0.8333, 0.6667, 0.3676], ["Ga", 0.8333, 0.1667, 0.3676], ["N", 0.1667, 0.6667, 0.3543], ["N", 0.3333, 1.0, 0.3543], ["N", 0.1667, 0.1667, 0.3543], ["N", 0.3333, 0.5, 0.3543], ["N", 0.5, 0.8333, 0.3543], ["N", 0.5, 0.3333, 0.3543], ["N", 0.6667, 0.6667, 0.3543], ["N", 0.8333, 1.0, 0.3543], ["N", 0.6667, 0.1667, 0.3543], ["N", 0.8333, 0.5, 0.3543], ["N", 0.0, 0.8333, 0.3543], ["N", 1.0, 0.3333, 0.3543], ["H", 0.3333, 1.0, 0.3331], ["H", 0.1667, 0.1667, 0.3331], ["H", 0.3333, 0.5, 0.3331], ["H", 0.5, 0.8333, 0.3331], ["H", 0.6667, 0.6667, 0.3331], ["H", 0.6667, 0.1667, 0.3331], ["H", 0.8333, 0.5, 0.3331], ["H", 0.0, 0.8333, 0.3331], ["H", 1.0, 0.3333, 0.3331], ["Ga", 0.9994, 0.4997, 0.0067], ["Ga", 0.1565, 0.8277, 0.9978], ["Ga", 0.003, 0.0021, 0.9992], ["Ga", 0.1611, 0.3306, 0.0006], ["Ga", 0.3386, 0.6657, 0.0013], ["Ga", 0.3319, 0.167, 0.0009], ["Ga", 0.5006, 0.5, 0.0012], ["Ga", 0.6695, 0.838, 0.0005], ["Ga", 0.4943, 0.9947, 0.9994], ["Ga", 0.6651, 0.3343, 0.9977], ["Ga", 0.8332, 0.6699, 0.0024], ["Ga", 0.8345, 0.1712, 0.9992], ["N", 0.1711, 0.6675, 0.0125], ["N", 0.3265, 0.9942, 0.0119], ["N", 0.1664, 0.1682, 0.0138], ["N", 0.3312, 0.4969, 0.0132], ["N", 0.5, 0.8318, 0.0151], ["N", 0.5008, 0.3347, 0.0138], ["N", 0.6658, 0.6692, 0.0138], ["N", 0.8366, 0.0046, 0.0124], ["N", 0.6625, 0.1649, 0.0116], ["N", 0.8333, 0.5011, 0.014], ["N", 0.9999, 0.8363, 0.0143], ["N", 0.9991, 0.3346, 0.0157], ["Ga", 0.169, 0.6688, 0.0543], ["Ga", 0.3323, 0.9989, 0.0532], ["Ga", 0.1665, 0.1665, 0.054], ["Ga", 0.3329, 0.4992, 0.0541], ["Ga", 0.5006, 0.8337, 0.0547], ["Ga", 0.5005, 0.3335, 0.0539], ["Ga", 0.6663, 0.6675, 0.0543], ["Ga", 0.8343, 0.0008, 0.0534], ["Ga", 0.666, 0.1665, 0.0529], ["Ga", 0.8314, 0.4995, 0.0547], ["Ga", 0.0008, 0.8347, 0.0542], ["Ga", 0.9999, 0.332, 0.0554], ["N", 0.0, 0.5, 0.0673], ["N", 0.1667, 0.8333, 0.0673], ["N", 0.0, 0.0, 0.0673], ["N", 0.1667, 0.3333, 0.0673], ["N", 0.3333, 0.6667, 0.0673], ["N", 0.3333, 0.1667, 0.0673], ["N", 0.5, 0.5, 0.0673], ["N", 0.6667, 0.8333, 0.0673], ["N", 0.5, 0.0, 0.0673], ["N", 0.6667, 0.3333, 0.0673], ["N", 0.8333, 0.6667, 0.0673], ["N", 0.8333, 0.1667, 0.0673], ["Ga", 0.0, 0.5, 0.1081], ["Ga", 0.1667, 0.8333, 0.1081], ["Ga", 0.0, 0.0, 0.1081], ["Ga", 0.1667, 0.3333, 0.1081], ["Ga", 0.3333, 0.6667, 0.1081], ["Ga", 0.3333, 0.1667, 0.1081], ["Ga", 0.5, 0.5, 0.1081], ["Ga", 0.6667, 0.8333, 0.1081], ["Ga", 0.5, 0.0, 0.1081], ["Ga", 0.6667, 0.3333, 0.1081], ["Ga", 0.8333, 0.6667, 0.1081], ["Ga", 0.8333, 0.1667, 0.1081], ["N", 0.1667, 0.6667, 0.1214], ["N", 0.3333, 1.0, 0.1214], ["N", 0.1667, 0.1667, 0.1214], ["N", 0.3333, 0.5, 0.1214], ["N", 0.5, 0.8333, 0.1214], ["N", 0.5, 0.3333, 0.1214], ["N", 0.6667, 0.6667, 0.1214], ["N", 0.8333, 1.0, 0.1214], ["N", 0.6667, 0.1667, 0.1214], ["N", 0.8333, 0.5, 0.1214], ["N", 0.0, 0.8333, 0.1214], ["N", 1.0, 0.3333, 0.1214], ["Ga", 0.1667, 0.6667, 0.1621], ["Ga", 0.3333, 1.0, 0.1621], ["Ga", 0.1667, 0.1667, 0.1621], ["Ga", 0.3333, 0.5, 0.1621], ["Ga", 0.5, 0.8333, 0.1621], ["Ga", 0.5, 0.3333, 0.1621], ["Ga", 0.6667, 0.6667, 0.1621], ["Ga", 0.8333, 1.0, 0.1621], ["Ga", 0.6667, 0.1667, 0.1621], ["Ga", 0.8333, 0.5, 0.1621], ["Ga", 0.0, 0.8333, 0.1621], ["Ga", 1.0, 0.3333, 0.1621], ["N", 0.0, 0.5, 0.1754], ["N", 0.1667, 0.8333, 0.1754], ["N", 0.0, 0.0, 0.1754], ["N", 0.1667, 0.3333, 0.1754], ["N", 0.3333, 0.6667, 0.1754], ["N", 0.3333, 0.1667, 0.1754], ["N", 0.5, 0.5, 0.1754], ["N", 0.6667, 0.8333, 0.1754], ["N", 0.5, 0.0, 0.1754], ["N", 0.6667, 0.3333, 0.1754], ["N", 0.8333, 0.6667, 0.1754], ["N", 0.8333, 0.1667, 0.1754], ["Ga", 0.0, 0.5, 0.2161], ["Ga", 0.1667, 0.8333, 0.2161], ["Ga", 0.0, 0.0, 0.2161], ["Ga", 0.1667, 0.3333, 0.2161], ["Ga", 0.3333, 0.6667, 0.2161], ["Ga", 0.3333, 0.1667, 0.2161], ["Ga", 0.5, 0.5, 0.2161], ["Ga", 0.6667, 0.8333, 0.2161], ["Ga", 0.5, 0.0, 0.2161], ["Ga", 0.6667, 0.3333, 0.2161], ["Ga", 0.8333, 0.6667, 0.2161], ["Ga", 0.8333, 0.1667, 0.2161], ["N", 0.1667, 0.6667, 0.2294], ["N", 0.3333, 1.0, 0.2294], ["N", 0.1667, 0.1667, 0.2294], ["N", 0.3333, 0.5, 0.2294], ["N", 0.5, 0.8333, 0.2294], ["N", 0.5, 0.3333, 0.2294], ["N", 0.6667, 0.6667, 0.2294], ["N", 0.8333, 1.0, 0.2294], ["N", 0.6667, 0.1667, 0.2294], ["N", 0.8333, 0.5, 0.2294], ["N", 0.0, 0.8333, 0.2294], ["N", 1.0, 0.3333, 0.2294], ["H", 0.3333, 1.0, 0.2507], ["H", 0.1667, 0.1667, 0.2507], ["H", 0.3333, 0.5, 0.2507], ["H", 0.5, 0.8333, 0.2507], ["H", 0.6667, 0.6667, 0.2507], ["H", 0.6667, 0.1667, 0.2507], ["H", 0.8333, 0.5, 0.2507], ["H", 0.0, 0.8333, 0.2507], ["H", 1.0, 0.3333, 0.2507], ["O", 0.74, 0.4954, 0.832], ["O", 0.1246, 0.6548, 0.7086], ["O", 0.9042, 0.8731, 0.7598], ["O", 0.2136, 0.1632, 0.8205], ["B", 0.0835, 0.8396, 0.7905], ["O", 0.0948, 0.8483, 0.7158], ["B", 0.9002, 0.1702, 0.6422], ["O", 0.5079, 0.5306, 0.9625], ["O", 0.6331, 0.3712, 0.8936], ["O", 0.405, 0.7223, 0.7369], ["O", 0.0824, 0.5744, 0.7775], ["O", 0.7309, 0.7764, 0.8136], ["B", 0.6319, 0.8308, 0.812], ["B", 0.4816, 0.1945, 0.7523], ["O", 0.9621, 0.058, 0.9197], ["B", 0.2376, 0.7304, 0.6358], ["O", 0.3568, 0.4776, 0.7623], ["B", 0.7035, 0.3622, 0.7765], ["O", 0.4597, 0.9204, 0.9638], ["O", 0.3314, 0.6823, 0.6257], ["O", 0.8368, 0.6794, 0.9644], ["O", 0.6793, 0.3784, 0.9618], ["O", 0.029, 0.0004, 0.9622], ["Y", 0.5117, 0.6087, 0.7303], ["B", 0.3297, 0.9445, 0.7748], ["O", 0.5169, 0.9929, 0.6217], ["O", 0.4321, 0.2998, 0.9216], ["B", 0.5094, 0.8333, 0.9605], ["O", 0.3808, 0.8681, 0.7861], ["O", 0.7303, 0.1188, 0.7596], ["B", 0.6748, 0.36, 0.8287], ["B", 0.1534, 0.7069, 0.8656], ["O", 0.6979, 0.653, 0.7675], ["O", 0.8756, 0.2339, 0.9638], ["B", 0.8578, 0.9639, 0.7556], ["B", 0.1199, 0.3846, 0.909], ["O", 0.2786, 0.2812, 0.6629], ["O", 0.6105, 0.3123, 0.7548], ["O", 0.8773, 0.237, 0.797], ["O", 0.4778, 0.6061, 0.9196], ["O", 0.8663, 0.6782, 0.7331], ["O", 0.2845, 0.7209, 0.8662], ["O", 0.1936, 0.3377, 0.7958], ["O", 0.2413, 0.508, 0.9078], ["O", 0.8607, 0.1048, 0.8819], ["B", 0.591, 0.4581, 0.6326], ["B", 0.4355, 0.7024, 0.6485], ["O", 0.8328, 0.4709, 0.7735], ["O", 0.4408, 0.5941, 0.6588], ["B", 0.9172, 0.2226, 0.8236], ["O", 0.642, 0.6749, 0.6925], ["O", 0.7816, 0.8072, 0.6544], ["O", 0.5598, 0.7454, 0.7876], ["O", 0.5963, 0.4894, 0.6607], ["B", 0.671, 0.0029, 0.7423], ["Y", 0.8972, 0.7063, 0.8379], ["B", 0.3225, 0.1971, 0.9384], ["O", 0.6405, 0.8552, 0.963], ["O", 0.5107, 0.8376, 0.657], ["O", 0.0787, 0.9154, 0.8129], ["O", 0.0955, 0.272, 0.8933], ["B", 0.8064, 0.181, 0.871], ["B", 0.5269, 0.5513, 0.6729], ["O", 0.2374, 0.2456, 0.7113], ["O", 0.1867, 0.7956, 0.621], ["B", 0.0634, 0.0623, 0.9372], ["B", 0.9858, 0.4209, 0.6489], ["B", 0.5645, 0.9107, 0.6314], ["B", 0.4985, 0.2672, 0.9018], ["B", 0.8724, 0.9327, 0.6408], ["O", 0.6436, 0.8652, 0.6183], ["O", 0.9675, 0.7051, 0.788], ["O", 0.8369, 0.2314, 0.8438], ["B", 0.3457, 0.6529, 0.8538], ["O", 0.2177, 0.7106, 0.6641], ["O", 0.652, 0.2957, 0.802], ["O", 0.3564, 0.1841, 0.9641], ["O", 0.4018, 0.6797, 0.9604], ["O", 0.5133, 0.4985, 0.6177], ["B", 0.422, 0.848, 0.7293], ["O", 0.1061, 0.7156, 0.8921], ["O", 0.1899, 0.8984, 0.7721], ["O", 0.2511, 0.2273, 0.7602], ["O", 0.0748, 0.6822, 0.8427], ["O", 0.4174, 0.6126, 0.8725], ["O", 0.0136, 0.3683, 0.9264], ["B", 0.2098, 0.0382, 0.8207], ["B", 0.959, 0.7025, 0.9515], ["B", 0.6648, 0.7126, 0.7889], ["O", 0.8923, 0.8318, 0.6966], ["O", 0.1963, 0.1265, 0.9259], ["O", 0.0222, 0.1963, 0.829], ["B", 0.1107, 0.6195, 0.6806], ["O", 0.399, 0.1887, 0.7309], ["O", 0.1837, 0.3123, 0.6216], ["B", 0.3761, 0.5754, 0.8991], ["O", 0.6065, 0.2521, 0.8474], ["O", 0.3477, 0.631, 0.8266], ["O", 0.9592, 0.2914, 0.6573], ["O", 0.3153, 0.1889, 0.6219], ["B", 0.0037, 0.3084, 0.9522], ["O", 0.5518, 0.9688, 0.7292], ["O", 0.4368, 0.0868, 0.7715], ["O", 0.9226, 0.6488, 0.9246], ["O", 0.9341, 0.9209, 0.6177], ["O", 0.3197, 0.0248, 0.826], ["O", 0.0092, 0.4799, 0.6235], ["O", 0.9987, 0.5018, 0.6725], ["B", 0.1786, 0.7899, 0.7164], ["B", 0.9742, 0.1445, 0.8984], ["B", 0.7701, 0.7708, 0.6808], ["O", 0.7343, 0.9206, 0.7411], ["B", 0.4586, 0.6014, 0.9479], ["O", 0.3142, 0.8734, 0.7251], ["B", 0.849, 0.1535, 0.7748], ["O", 0.8975, 0.7256, 0.8811], ["O", 0.4739, 0.1501, 0.8887], ["O", 0.4291, 0.455, 0.6964], ["B", 0.6171, 0.2412, 0.8775], ["B", 0.2608, 0.2623, 0.6339], ["O", 0.9004, 0.0553, 0.6536], ["O", 0.6644, 0.3987, 0.6221], ["Y", 0.2958, 0.6325, 0.7845], ["O", 0.0857, 0.7528, 0.963], ["B", 0.9659, 0.5777, 0.7793], ["B", 0.8312, 0.7311, 0.7544], ["Y", 0.5209, 0.0606, 0.8164], ["B", 0.2695, 0.3469, 0.7721], ["B", 0.1408, 0.2286, 0.8146], ["B", 0.9538, 0.7851, 0.714], ["O", 0.7143, 0.2008, 0.8855], ["O", 0.1293, 0.3325, 0.9635], ["O", 0.6286, 0.935, 0.8228], ["O", 0.8294, 0.1609, 0.619], ["B", 0.9792, 0.7013, 0.898], ["Y", 0.6734, 0.5063, 0.9333], ["B", 0.2935, 0.2184, 0.7335], ["B", 0.3138, 0.3245, 0.6884], ["O", 0.925, 0.0892, 0.7689]]}, "definitions": "The barrier for holes is the channel's valence edge less the insulator's, and that for electrons is the insulator's conduction edge less the channel's. By our own rule, the glass's valence edge passes over one filled level for every 20 anions, which in oxides usually puts it 0.2 to 0.7 eV under the highest, and with nitrogen can put it further. Its conduction edge passes over up to as many empty levels that are spread over fewer than ten atoms.", "run_times": ["r²SCAN and HSE06 on the channel's crystal (4 atoms): 11 s on 16 vCPUs (Intel Xeon).", "melt, quench and vibrations of the glass with PET-MAD, 6 runs (125 atoms): 1,963 to 2,619 s each on 4 vCPUs (AMD EPYC).", "r²SCAN relaxation of the glass in the DFT code, 6 runs (125 atoms): 328 to 1,206 s each on 16 vCPUs (Intel Xeon).", "levels of the glass in the DFT code, once with HSE06 and twice with dielectric-dependent PBE0, 6 runs (125 atoms): 418 to 707 s each on 16 vCPUs (Intel Xeon).", "melt and quench of the insulator on the channel with PET-MAD, 10 runs (307 atoms): 665 to 2,679 s each on 16 vCPUs (AMD EPYC, Intel Xeon).", "r²SCAN relaxation of the stack in the DFT code, 10 runs (397 atoms): 357 to 1,214 s each on 16 vCPUs (Intel Xeon)."]}